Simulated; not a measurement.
{"formula": "KVF3", "space_group": "Pm-3m", "property": "lattice thermal conductivity", "of": {"temperature_K": 300}, "method": {"name": "harmonic phonons by finite displacements in r²SCAN+U", "program": "Our DFT code for the forces and phonopy 4.13 for the interpolation, with our own scripts for the force constants and sums", "known_error": "In our tests of r²SCAN, 11 of 136 crystals with a measured structure had an imaginary mode, and in 7 crystals whose lowest mode was at 20i to 73i cm⁻¹, VASP's lay within 9 cm⁻¹ of it."}, "notes": ["The remaining notes are on the crystal's structure and ground state.", "In our tests on five chlorides and bromides, the gap in r²SCAN with a U was up to 1.5 eV too narrow. We have tested no fluoride, whose gap may be several eV too narrow.", "r²SCAN+U can choose the wrong magnetic order, or give one to a crystal that really has none."], "caution": "Some of these results are doubtful; see the notes after them.", "structure": {"cell": {"a": 4.138}, "sites": [["K", "1a", 0, 0, 0], ["V", "1b", 0.5, 0.5, 0.5], ["F", "3c", 0, 0.5, 0.5]], "relaxed_in": "r²SCAN+U (U = 1 eV on V)", "starting_structure": "a measured one from the Crystallography Open Database"}, "values": {"conductivity_W_per_m_K": null}, "ground_state": {"method": "r²SCAN+U", "program": "our DFT code", "energy_above_hull_meV_per_atom": 0, "magnetic_order": "antiferromagnetic"}, "notes_on_the_results": {"notes": ["No conductivity was calculated, since the Boltzmann equation needs every phonon to be real.", "There are imaginary modes at 2 of the 6 wavevectors that were calculated. The lowest calculated mode is 34i cm⁻¹ at R. It has 100% of its kinetic energy on F. F moves furthest. So the crystal would distort at 0 K, unless zero-point motion prevents it. Heat can make such a structure stable, which harmonic phonons can't show."]}, "run_times": {"this_property": ["Our DFT code, r²SCAN+U single point (10 atoms, 128 k-points, spin-polarised): 8 s on 4 vCPUs (AMD EPYC).", "Our DFT code, r²SCAN+U single point, 15 runs (spin-polarised): from 8 s (10 atoms, 128 k-points) to 33 s (40 atoms, 32 k-points) on 16 vCPUs (AMD EPYC), summing to 4.9 min.", "Our DFT code, PBEsol+U single point, 2 runs (10 atoms, spin-polarised): 5 s (4×4×4 k-mesh) and 9 s (7×7×7 k-mesh) on 4 vCPUs (AMD EPYC).", "Our DFT code, PBEsol+U relaxation (10 atoms, 4×4×4 k-mesh, spin-polarised, 5 steps): 8 s on 4 vCPUs (AMD EPYC).", "Our DFT code, PBEsol+U single point with band energies, 2 runs (10 atoms, 7×7×7 k-mesh, spin-polarised): 11 s (bands at 12 k-points) and 12 s (bands at 33 k-points) on 4 vCPUs (AMD EPYC).", "Our DFT code, PBEsol+U DFPT permittivity and Born charges with their ground state (10 atoms, 5×5×5 k-mesh, further k-points of its own for the field's response, spin-polarised): 26 s on 4 vCPUs (AMD EPYC).", "phonopy, phonon spectrum and thermal properties from given force constants (5 atoms): 2 s on 4 vCPUs (AMD EPYC).", "phonopy, phonon density of states from given force constants (5 atoms): 2 s on 4 vCPUs (AMD EPYC).", "Together these used 84 vCPU-minutes."]}}